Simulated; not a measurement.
{"property": "capture of carriers at a defect's level", "host": "diamond", "formula": "C", "space_group": "Fd-3m", "defect": "an interstitial C next to an interstitial C", "symbol": "C_i–C_i", "level": "(+1/0)", "series": ["Capture at the levels of C_i–C_i in diamond", "Capture at the (+1/0) level of C_i in diamond, alone and with a neighbouring defect"], "method": "Every value is calculated by DFT, and not measured, in our plane-wave PAW DFT code. Each is under its method's name: the screened hybrid HSE06; DD-r²SCAN, which is r²SCAN with a share of 1/ε∞ = 0.173 of unscreened exact exchange; the middle-range hybrid HISS; or plain r²SCAN, whose gap is too narrow. The cell has 216 sites, on r²SCAN's lattice, with a shifted 2×2×2 k-mesh and smooth cutoffs centred on 390 eV (HSE06, DD-r²SCAN, HISS and r²SCAN). Each charge's start came from a search of many sites, shapes and spins in r²SCAN and HSE06, on an earlier build. HSE06 relaxed those starts. To find two states that a downhill path joins, one charge's structure is then given the other charge and relaxed. Each method relaxed both states at those spins, and followed each along the line through the minima, with closed shells kept unpolarised. Lower electronic states were searched for at both minima's structures, and not at the other points. The points take a looser SCF tolerance than the default, which moved a test's energy by under 0.2 meV. Where the carrier leaves its orbital on the defect, the difference of the two curves is extended as a straight line. Levels have Kumagai and Oba's correction (Phys. Rev. B 89, 195205), and count from that method's own band edges. Cross-sections follow Alkauskas, Yan and Van de Walle (Phys. Rev. B 90, 075202), on each method's anharmonic curves. All take HSE06's electron–phonon coupling with the bands within 26 meV of the edge, uncorrected for the cell's charge, and a point charge's Sommerfeld factor at HSE06's harmonic mean mass. That analysis is by our own code. There is no spin–orbit coupling, dispersion term, vibrational entropy or narrowing of the gap by vibrations.", "lab_check": {"result": "This kind missed most of the marks that were set before it was compared with measurements. Only its levels passed. The figures are HSE06's, mostly for Si, Ge and GaN, and no gate oxide or silicon nitride was checked.", "levels": "Passed in HSE06 and DD-r²SCAN, and missed in the other two. 55 of 57 were found, and missed by 0.13 eV on average (10% of the gap), and by up to 0.67. DD-r²SCAN's missed by 0.13, HISS's by 0.18 and r²SCAN's by 0.28. Differences within a host missed by 0.14 eV, which is 90% of their mean size, though those over 0.2 eV had the right sign in 93% of pairs. The only three in oxides (Ga₂O₃ and ZnO) were all about 0.4 eV too shallow (34 to 71% of their depth). HSE06's gaps of GaN and AlN are 8% too narrow, and the other hybrids' 5 to 16% too wide. Oxides' gaps may be further off.", "relaxation_energies": "Missed. 20 were too large by 0.17 eV on average (53% of the measured mean), as an offset and not a factor, and the other hybrids' were larger still. In GaN about 0.07 eV of that comes from how the measured ones are defined. Changes within a host were good to 28%, and those over 0.1 eV had the right sign in 96% of pairs. Ten phonon energies were 37% too low, largely as they leave out the ions beyond the cell.", "light": "Missed. All 16 energies were too low, by 0.45 eV on average (17%; DD-r²SCAN's missed by 12% and HISS's by 11%) and by up to 1.3 in ZnO, though changes over 0.2 eV within a host all had the right sign. Ten widths in GaN were within 11% on average, but their order was unreliable.", "cross_sections": "Missed badly. 30 of 44 got a value. The 16 that release under three times their relaxation energy were off by a median factor of 10, and by up to 10⁵. The other 14 were off by a median factor of about 6,000, and by up to 10¹⁰ or more, nearly all too low, as were all 7 at attractive centres.", "barriers": "Missed. The cross-sections' own had a value for only 11, which missed by 0.02 eV on average, or as much as their size. Of the 16 classical barriers on the curves, 8 were under 0.1 eV, and the rest were 0.12 to 2.3 eV. So a high barrier or a small cross-section here doesn't show that the real capture is slow."}, "known_error": "A random sample, of 69 levels of 25 defects, was repeated in HSE06 in a cell about twice as large, at one k-point. In gaps over 2 eV the levels moved by 0.3% of the gap on average, the relaxation energies by 1.5% of their mean and the barriers by 5% of theirs. In narrower gaps those were 1.3%, 7% and 27%, the last mostly in a few cases. Cross-sections typically moved under twofold, but at worst by over 10⁵ (in Ge). By the later, fuller set of those repeats, about one in nine distances between the minima, and one in seven Huang–Rhys factors, moved by 10% or more. Searching 26 crossings in all coordinates changed their barriers by about 20% of their mean, and lowered 5 by over 0.1 eV. In a small cell, VASP's HSE06 repeated 172 sums of the two relaxation energies to 0.3% of their mean in the wider gaps, and to 0.5% in the narrower. In one more it ended in another electronic state, and was 55% higher. A barrier that rests on an extended curve is rough. Searching 61 defects again, with three times the random moves, found a lower state at 7 of their 183 stable charges (4%).", "definitions": "Q is the mass-weighted distance along the straight line from the higher charge's minimum (x = 0) to the lower's (x = 1). A charge's relaxation energy is its energy at the other's structure above its own minimum. Its phonon energy is from the cell's curvature along Q about that minimum, and its Huang–Rhys factor counts the phonons in its relaxation. A barrier on the curves is the least classical energy at which the two states meet, with the carrier at its band's edge. Tunnelling or a crossing off the line can make a real activation energy far lower, and a repulsive centre's field adds to it. Marcus's is (released − λ)²/4λ, for the mean relaxation energy λ, where the two are within twofold. A capture is inverted if it releases more than the final charge's relaxation energy. Light's energies are vertical ones, between the level and that band's edge. They're given where they lie in the gap and both charges keep the carrier on the defect, and don't show that it glows. A width is at half height, for a Gaussian. It takes one vibration along the line for all those in the cell, and so is narrower than they would give wherever soft and stiff ones both take part. A cross-section is for direct capture by many phonons alone, into one final structure, and is the coefficient over √(3kT/m), with the density-of-states mass. It leaves out capture through excited or hydrogen-like states, other vibrations, Auger capture and light, so a real one can be far larger. The carrier is taken to be in its band, though many oxides trap holes by themselves. A host's atom between the sites, with an empty site beside it, has sometimes just swung aside by about 1 Å, with its bonds whole. A small v is a vacancy.", "notes_with_values_in_HSE06_unless_they_name_another_method": ["Some of these results are doubtful; see the notes after them."], "band_gap_eV": {"HSE06": 5.29, "DD-r²SCAN": 5.59, "HISS": 6.02, "r²SCAN": 4.36}, "level_above_valence_band_eV": {"HSE06": 0.35, "DD-r²SCAN": 0.54, "HISS": 0.65, "r²SCAN": -0.02}, "distance_between_the_minima_u½Å": {"HSE06": 0.28, "DD-r²SCAN": 0.29, "HISS": 0.29, "r²SCAN": 0.27}, "longest_move_of_an_atom_Å": {"HSE06": 0.03, "DD-r²SCAN": 0.04, "HISS": 0.04, "r²SCAN": 0.03}, "states": [{"charge": 1, "net_spin_μB": 1, "structure_in_HSE06": "One C lies 0.97 Å from a 4-fold site of C, with 3 C at 1.33 to 1.35 Å. One C lies 0.97 Å from a 4-fold site of C, with 3 C at 1.33 to 1.35 Å. Those two atoms are 1.35 Å apart. Of the host's other atoms, these have drawn apart: C–C from 1.54 to 2.41 Å and C–C from 1.54 to 2.41 Å.", "relaxation_energy_eV": {"HSE06": 0.18, "DD-r²SCAN": 0.19, "HISS": 0.21, "r²SCAN": 0.16}, "phonon_energy_meV": {"HSE06": 133, "DD-r²SCAN": 133, "HISS": 139, "r²SCAN": 130}, "Huang_Rhys_factor": {"HSE06": 1.4, "DD-r²SCAN": 1.5, "HISS": 1.5, "r²SCAN": 1.3}}, {"charge": 0, "net_spin_μB": 0, "structure_in_HSE06": "One C lies 0.99 Å from a 4-fold site of C, with 3 C at 1.28 to 1.34 Å. One C lies 0.99 Å from a 4-fold site of C, with 3 C at 1.28 to 1.34 Å. Those two atoms are 1.28 Å apart. Of the host's other atoms, these have drawn apart: C–C from 1.54 to 2.41 Å and C–C from 1.54 to 2.41 Å.", "relaxation_energy_eV": {"HSE06": 0.2, "DD-r²SCAN": 0.21, "HISS": 0.23, "r²SCAN": 0.18}, "phonon_energy_meV": {"HSE06": 152, "DD-r²SCAN": 153, "HISS": 160, "r²SCAN": 149}, "Huang_Rhys_factor": {"HSE06": 1.3, "DD-r²SCAN": 1.4, "HISS": 1.4, "r²SCAN": 1.2}}], "electron_capture": {"reaction": "C_i–C_i(+1) + e⁻ → C_i–C_i(0)", "centre": "attractive", "energy_released_eV": {"HSE06": 4.94, "DD-r²SCAN": 5.05, "HISS": 5.37, "r²SCAN": 4.38}, "barrier_on_the_curves_eV": {"HSE06": "over 2.5", "DD-r²SCAN": "over 2.5", "HISS": "over 2.5", "r²SCAN": "over 2.5"}, "Marcus's_barrier_eV": {"HSE06": "over 2.5", "DD-r²SCAN": "over 2.5", "HISS": "over 2.5", "r²SCAN": "over 2.5"}, "emitted_light_eV": {"HSE06": 4.74, "DD-r²SCAN": 4.84, "HISS": 5.14, "r²SCAN": 4.2}, "its_width_at_0_K_eV": {"HSE06": 0.39, "DD-r²SCAN": 0.4, "HISS": 0.43, "r²SCAN": 0.37}, "absorbed_light_that_frees_the_carrier_eV": {"HSE06": 5.12, "DD-r²SCAN": 5.24, "HISS": 5.58}, "doubts_on_the_cross_section": "In HSE06 the capture releases over three times its relaxation energy, where one vibration gives far too little, and other routes usually take over. An attractive centre often captures much faster through its hydrogen-like states.", "direct_multiphonon_cross_section_at_300_K_cm²": {"HSE06": "under 1e-24", "DD-r²SCAN": "under 1e-24", "HISS": "under 1e-24", "r²SCAN": "under 1e-24"}, "in_HSE06": {"coupling_eV_per_u½Å": 0.055, "coupling_taken_at": "C_i–C_i(0)", "Sommerfeld_factor_at_300_K": 17.0}}, "hole_capture": {"reaction": "C_i–C_i(0) + h⁺ → C_i–C_i(+1)", "centre": "neutral", "energy_released_eV": {"HSE06": 0.35, "DD-r²SCAN": 0.54, "HISS": 0.65, "r²SCAN": -0.02}, "barrier_on_the_curves_eV": {"HSE06": 0.04, "r²SCAN": 0.06}, "Marcus's_barrier_eV": {"HSE06": 0.03, "DD-r²SCAN": 0.14, "HISS": 0.21, "r²SCAN": 0.06}, "emitted_light_eV": {"HSE06": 0.17, "DD-r²SCAN": 0.34, "HISS": 0.44}, "absorbed_light_that_frees_the_carrier_eV": {"HSE06": 0.55, "DD-r²SCAN": 0.74, "HISS": 0.88, "r²SCAN": 0.16}, "doubts_on_the_cross_section": "The coupling along the line is very weak, as it is where symmetry forbids it, so other vibrations, or a band just past the edge, may carry the capture.", "direct_multiphonon_cross_section_at_300_K_cm²": {"HSE06": 1.8e-21, "DD-r²SCAN": 1e-21, "HISS": 6.3e-22, "r²SCAN": 4.1e-22}, "its_range_among_the_hybrids_in_decades": 0.5, "in_HSE06": {"coupling_eV_per_u½Å": 0.0001, "coupling_taken_at": "C_i–C_i(+1)", "Sommerfeld_factor_at_300_K": 1.0, "coefficient_at_300_K_cm³_per_s": 2.6e-14, "cross_section_cm²": {"150 K": 2.5e-21, "450 K": 1.5e-21}, "its_activation_energy_near_300_K_eV": -0.01}}, "agreement_between_methods": {"the_level_lies": {"in the gap's lower half": "HSE06, DD-r²SCAN and HISS", "outside the gap": "r²SCAN"}, "the_lower_barrier_on_the_curves_is": {"the hole's": "HSE06, DD-r²SCAN, HISS and r²SCAN"}, "the_electron's_capture_is": {"inverted": "HSE06, DD-r²SCAN, HISS and r²SCAN"}, "the_hole's_capture_is": {"inverted": "HSE06, DD-r²SCAN and HISS", "not inverted": "r²SCAN"}, "range_of_λ_among_the_hybrids_as_percent_of_its_mean": 15}, "atoms_in_HSE06": {"orbital_that_takes_the_carrier": "By Löwdin's projections at x = 0.5 and one k-point, which can make like atoms differ, it has 29% on C1 (mostly p) and 29% on C2 (mostly p), and 2% on the half of the atoms that is furthest from the defect.", "bonds_and_near_distances_that_change_most_Å_from_+1_to_0": ["C1–C2 1.352 → 1.283", "C5–C11 1.540 → 1.528", "C12–C3 1.540 → 1.528", "C6–C9 1.540 → 1.528", "C10–C4 1.540 → 1.528", "C7–C13 1.600 → 1.612"], "columns": "atom | place at x = 0, in Å from the defect's middle | move to x = 1, in Å | moments at x = 0 and 1, in μB", "nearest_atoms": ["C1 | 0.00 -0.48 0.48 | 0.00 0.03 -0.02 | 0.23 0.00", "C2 | 0.00 0.48 -0.48 | 0.00 -0.02 0.03 | 0.23 0.00", "C3 | 0.73 -0.20 1.55 | -0.01 0.01 0.00 | 0.03 0.00", "C4 | -0.73 0.20 -1.55 | 0.01 -0.01 0.00 | 0.03 0.00", "C5 | 0.73 1.55 -0.20 | -0.01 0.00 0.01 | 0.03 0.00", "C6 | -0.73 -1.55 0.20 | 0.01 0.00 -0.01 | 0.03 0.00", "C7 | 1.63 0.64 0.64 | 0.00 0.01 0.01 | 0.03 0.00", "C8 | -1.63 -0.64 -0.64 | 0.00 -0.01 -0.01 | 0.03 0.00", "C9 | 0.39 -2.31 -0.53 | -0.01 0.00 0.00 | 0.03 0.00", "C10 | 0.39 -0.53 -2.31 | -0.01 0.00 0.00 | 0.03 0.00", "C11 | -0.39 2.31 0.53 | 0.01 0.00 0.00 | 0.03 0.00", "C12 | -0.39 0.53 2.31 | 0.01 0.00 0.00 | 0.03 0.00", "C13 | 2.28 -0.40 -0.40 | -0.01 0.00 0.00 | 0.01 0.00"]}, "curves_in_HSE06": {"columns": "x | Q in u½Å | the cell's energy in eV above its own minimum, of C_i–C_i(+1) | of C_i–C_i(0). Brackets mark a point that the curve leaves out, as one charge's electrons are changing their state there or before it, and a dash one that wasn't obtained.", "points": ["-4.74 | -1.33 | 2.557 | 4.349", "-3.27 | -0.92 | 1.359 | 2.701", "-2.00 | -0.56 | 0.564 | 1.484", "-0.90 | -0.25 | 0.124 | 0.654", "0.00 | 0.00 | 0.000 | 0.198", "0.25 | 0.07 | 0.011 | 0.114", "0.50 | 0.14 | 0.044 | 0.052", "0.75 | 0.21 | 0.101 | 0.013", "1.00 | 0.28 | 0.185 | 0.000", "1.82 | 0.51 | 0.661 | 0.159", "2.56 | 0.72 | 1.418 | 0.632", "3.25 | 0.92 | (2.420) | 1.433", "3.94 | 1.11 | – | 2.638"]}, "host_crystal": {"primitive_cell_Å": ["0.0000 1.7799 -1.7799", "-1.7799 -1.7799 0.0000", "0.0000 1.7799 1.7799"], "supercell_matrix": [[-3, 0, 3], [-3, 0, -3], [-3, -6, -3]], "nearest_image_Å": 10.7, "means_over_directions_in_r²SCAN": {"optical_permittivity": 5.78, "static_permittivity": 5.78}, "masses_of_one_band_and_valley_in_HSE06": {"electron": {"density_of_states": 0.48, "harmonic_mean": 0.37}, "hole": {"density_of_states": 0.61, "harmonic_mean": 0.33}}}, "notes_on_the_results": {"notes_with_values_in_HSE06_unless_they_name_another_method": ["This C_i–C_i(0) lies 0.03 eV above the lowest that was found at that charge. The level between the two charges' lowest states is at 0.33 eV from the valence band's edge.", "When the lowest C_i–C_i(0) was given a hole, it relaxed to a state 0.18 eV above the lowest C_i–C_i(+1).", "In r²SCAN the level lies outside the gap, so one of the two charges would give up its carrier to a band."]}, "run_times": ["HSE06 relaxation and search for lower electronic states in our DFT code, 4 runs (218 atoms): 22 to 28 s each on one H100.", "HSE06 in our DFT code: both charges' relaxations, the points of both curves, and the searches for lower electronic states (218 atoms): 180 s on one H100.", "HSE06 relaxation of the perfect supercell, and band edges in the primitive cell, in our DFT code (216 atoms): 9 s on one H200.", "HSE06 electron–phonon couplings with the band edges in our DFT code (218 atoms): 93 s on one H100.", "DD-r²SCAN in our DFT code: both charges' relaxations, the points of both curves, and the searches for lower electronic states (218 atoms): 195 s on one H100.", "DD-r²SCAN relaxation of the perfect supercell, and band edges in the primitive cell, in our DFT code (216 atoms): 15 s on one H200.", "HISS in our DFT code: both charges' relaxations, the points of both curves, and the searches for lower electronic states (218 atoms): 193 s on one H100.", "HISS relaxation of the perfect supercell, and band edges in the primitive cell, in our DFT code (216 atoms): 27 s on one H200.", "r²SCAN in our DFT code: both charges' relaxations, the points of both curves, and the searches for lower electronic states (218 atoms): 875 s on 32 vCPUs (Intel Xeon 6975P-C).", "r²SCAN relaxation of the perfect supercell, and band edges in the primitive cell, in our DFT code (216 atoms): 27 s on 32 vCPUs (Intel Xeon)."]}